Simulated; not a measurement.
{"property": "migration barrier, by several methods", "host": "SiC", "host_structure": "3C", "defect": "interstitial Br", "charge": -1, "unpaired_electrons": 0, "definition": "The highest point of the lowest path that was found on which the guest can travel without end in at least one direction, counted from the defect's lowest form (a form is a relaxed local minimum), at a fixed charge and spin. As for diffusion in equilibrium, the path needn't pass through that form, though a guest that starts there has to get out of it first. The guest may take a host atom's site while that atom stays beside it (within 3.3 Å for the lowest form, unless the path has a lower one, and about 4.7 Å on the way, or 0.3 Å more in the larger cell). It leaves out the energy to form the defect, and any trapping at others. That path is r²SCAN's, for travel in all three dimensions. A rough first look in r²SCAN tried the charges +1 and −1. This one was taken as the usual ion. It needn't be the stable one at a given Fermi level.", "in_every_method": "The structures are r²SCAN's, in fixed supercells on the host's r²SCAN lattice, and the other methods' values are at those. A method shares the doubts of those that it builds on. There is no zero-point, thermal or spin–orbit term, and the two functionals have no added dispersion term. The values are for supercells with no spin polarisation, and a state with opposite moments on two parts of the defect can be lower. A charged cell has a uniform background, and no correction, which would nearly cancel in a barrier.", "check_against_measurements": "Only the two functionals were set against measurements of anything like this defect. The search can miss a lower form or path, which no later method would mend, and a measured barrier can include trapping or be along a harder direction.", "methods": [{"method": "r²SCAN", "program": "dft", "how": "Plane-wave PAW DFT, on the host's r²SCAN lattice, with the supercell fixed and all atoms free. Forms were relaxed from many starts and joined by climbing-image elastic bands, in r²SCAN at 420 eV, in 128 sites with one mean-value k-point. The search then went on from its low forms and hops in 250 sites with one mean-value k-point. In all it took 73 relaxations and 66 bands in r²SCAN. r²SCAN's barrier is from single points on the deciding structures, at 520 eV with 2×2×2 k-points. Those runs were made earlier, and aren't among the times below.", "known_error": "It missed 10 loosely measured barriers of interstitials, most in nitrides, by 0.43 eV on average (at worst 1.15 too low).", "doubts": ["Some of these results are doubtful; see the notes after them."], "barrier_eV": 1.16, "notes_on_the_results": {"doubts": ["The final single points moved r²SCAN's barrier by -0.14 eV, so it depends on the k-points, or on which electronic state a run finds."]}}, {"method": "HSE06", "program": "dft", "how": "r²SCAN's value, plus the change from r²SCAN to HSE06 in self-consistent single points, in 128 sites at 520 eV with one mean-value k-point.", "known_error": "With its own structures it did about as well as r²SCAN on those.", "barrier_eV": 1.19}, {"method": "RPA+ on r²SCAN's orbitals", "program": "dft", "how": "r²SCAN's value, plus the change from r²SCAN to exact exchange with random-phase correlation and a local short-range correction, evaluated once on r²SCAN's orbitals. That is for the whole cell of 128 sites at 500 eV, without the cores' correlation, at the one k-point (½, ½, 0).", "known_error": "It wasn't checked on this sort of defect, and was no nearer than r²SCAN to other guests' measured barriers. Another k-point moved its change by up to 0.24 eV in a test with a small gap, and by 0.03 or less in four others.", "doubts": ["Some of these results are doubtful; see the notes after them."], "barrier_eV": 1.21, "each_run_with_its_scf": ["22.0 minutes on 32 vCPUs, with 23 GiB", "24.2 minutes on 32 vCPUs, with 24 GiB"], "notes_on_the_results": {"doubts": ["r²SCAN's gap at that k-point is only 0.42 eV in one structure, and the RPA is unsure at small gaps."]}}, {"method": "RPA+ on HSE06's orbitals", "program": "dft", "how": "HSE06's value, plus the change from HSE06 to exact exchange with random-phase correlation and a local short-range correction, evaluated once on HSE06's orbitals. That is for the whole cell of 128 sites at 500 eV, without the cores' correlation, at the one k-point (½, ½, 0).", "known_error": "It wasn't checked on this sort of defect, and was no nearer than r²SCAN to other guests' measured barriers. Other k-points moved its change by up to 0.05 eV in five hops in Si and Ge.", "doubts": ["Some of these results are doubtful; see the notes after them."], "barrier_eV": 1.22, "each_run_with_its_scf": ["31.7 minutes on 32 vCPUs, with 38 GiB", "31.8 minutes on 32 vCPUs, with 38 GiB"], "notes_on_the_results": {"doubts": ["The program warned of gap_may_close, as given below."]}}, {"method": "CCSD(T) embedded in RPA+", "program": "dft", "how": "The value in RPA+ on HSE06's orbitals, plus the change when coupled cluster with singles, doubles and perturbative triples replaces it for 56 electrons on and around 1 Br, 6 C and 7 Si, in the same cell and at the same k-point. It keeps about 8 to 11 virtual natural orbitals for each occupied one, with an MP2 correction for more. The rest of the crystal stays in RPA+.", "known_error": "It wasn't checked on this sort of defect, and was no nearer than r²SCAN to other guests' measured barriers. A larger region or more virtual orbitals moved it by up to 0.03 eV in five simple closed-shell hops.", "doubts": ["Some of these results are doubtful; see the notes after them."], "barrier_eV": 1.18, "each_run_with_its_scf_and_rpa": ["62.0 minutes on 32 vCPUs, with 41 GiB", "62.0 minutes on 32 vCPUs, with 42 GiB"], "notes_on_the_results": {"doubts": ["The region's orbitals weren't clearly set apart from the rest in both structures, so the two regions may not be alike.", "The program warned of embedding_orbital_count_uncertain and gap_may_close, as given below."]}}], "warnings_in_those_runs": {"gap_may_close": "In an SCF for embedding: The band gap may be spurious or overestimated because this calculation uses exact exchange with too few k-points.", "correlation_precision": "With these settings, the correlated method runs partly below double precision.", "embedding_orbital_count_uncertain": "The ccsd_t region doesn't have a well-defined number of occupied orbitals, so its energy can jump between runs."}, "structures": {"about": "r²SCAN's places in the smaller cell, in Å, of the atoms near the change, at the minimum and then at the saddle, where like atoms are paired by nearness. The saddle needn't lie beside the minimum, so the arrows needn't show a single hop, and an atom's periodic image may be nearer to the guest than the place that is shown. A star marks CCSD(T)'s region.", "unit_cell_ang": [[4.356, 0.0, 0.0], [0.0, 4.356, 0.0], [0.0, 0.0, 4.356]], "supercell_ang": [[0.0, 8.713, 8.713], [8.713, 0.0, 8.713], [8.713, 8.713, 0.0]], "atoms": ["Br* 0.00 0.00 0.00 → -0.74 0.11 0.05", "C* -1.25 0.41 -1.25 → -0.80 0.04 -1.68", "Si* -2.06 1.29 0.22 → -2.30 1.55 0.70", "Si* -2.01 -1.04 -2.01 → -1.98 -1.13 -2.14", "Si* 0.23 1.29 -2.07 → 0.38 1.22 -2.16", "C* -3.09 2.34 -0.86 → -3.01 2.26 -0.83", "C* -2.96 0.06 1.34 → -3.08 0.05 1.48", "C* -0.82 2.25 1.36 → -0.81 2.34 1.50", "Si* 0.84 -1.74 0.83 → 0.70 -1.46 0.70", "C* 1.59 0.06 1.57 → 1.49 0.04 1.50", "Si* -4.10 3.35 0.29 → -4.08 3.34 0.29", "C* -3.05 0.07 -3.06 → -3.06 0.05 -3.08", "Si* -4.05 1.13 2.46 → -4.11 1.17 2.52", "Si* -1.89 3.32 2.47 → -1.92 3.37 2.52", "C -0.80 -2.13 -2.96 → -0.80 -2.22 -3.08", "C -0.85 2.33 -3.09 → -0.80 2.31 -3.09", "C 1.35 0.06 -2.96 → 1.47 0.05 -3.09", "C -0.81 -2.28 1.48 → -0.79 -2.23 1.48", "C 1.36 2.25 -0.82 → 1.34 2.19 -0.82", "Si 0.32 1.14 2.49 → 0.31 1.15 2.51", "Si 2.50 1.14 0.31 → 2.46 1.11 0.29", "C 1.49 -2.28 -0.82 → 1.41 -2.16 -0.83", "Si -1.93 1.16 -4.11 → -1.90 1.15 -4.10", "Si 0.28 -1.04 -4.06 → 0.31 -1.06 -4.10", "Si -1.86 -1.05 2.44 → -1.90 -1.05 2.49", "Si -4.10 1.16 -1.93 → -4.06 1.12 -1.91", "Si -1.93 3.37 -1.93 → -1.87 3.31 -1.91", "C -5.13 2.21 1.38 → -5.17 2.24 1.38", "C -2.97 4.39 1.38 → -2.99 4.43 1.38", "C -2.96 2.22 3.56 → -2.99 2.24 3.60", "Si -4.06 -1.04 0.27 → -4.05 -1.02 0.29", "C -2.95 -2.13 -0.80 → -2.94 -2.09 -0.81", "Si 0.28 3.33 0.27 → 0.27 3.30 0.29", "Si 2.45 -1.06 -1.86 → 2.47 -1.03 -1.91"]}, "run_times": ["r²SCAN single point, in the DFT code, 2 runs (129 atoms): 11 s each on 16 vCPUs (AMD EPYC).", "HSE06 single point, in the DFT code, 2 runs (129 atoms): 51 to 53 s each on 16 vCPUs (AMD EPYC).", "RPA+ single point on r²SCAN's orbitals, in the DFT code, 2 runs (129 atoms): 1,323 to 1,456 s each on 32 vCPUs (AMD EPYC).", "RPA+ single point on HSE06's orbitals, in the DFT code, 2 runs (129 atoms): 1,906 to 1,909 s each on 32 vCPUs (AMD EPYC).", "CCSD(T) within RPA+ single point on HSE06's orbitals, in the DFT code, 2 runs (129 atoms): 3,721 s each on 32 vCPUs (AMD EPYC)."]}